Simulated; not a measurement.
{"material": "amorphous SiO₂/largely crystalline HfO₂ with an oxide layer of 50% Ge and 50% La", "family": "dipole layers between amorphous silica and largely crystalline hafnia", "design": {"dopant": "Ge", "codopant": "La", "share": 50}, "added_cations_1e14_per_cm2": {"Ge": 3.63, "La": 3.63}, "method": "Learned potentials made this structure. NEP89 quenched the two films, and PET-MAD relaxed them, and then, with every mass set to 25 u, melted the middle of the stack at 5000 K, held it at 3200 K for 4.5 ps, cooled it to 1400 K in 9 ps and then to 100 K, and relaxed it. r²SCAN at 500 eV (PAW, Γ point, dipole correction) then relaxed it for up to 12 steps, towards 0.12 eV/Å. Atoms tagged 0 stayed where the potentials put them, and those tagged 2 moved as one body. The undoped stacks' and crystalline oxides' values were calculated beforehand in the DFT code, with the same PAW files. A threshold shift is the vacuum step of a blank, which is the same stack with a layer of HfO₂, less this stack's.", "check_against_measurements": "This method missed its check: for six elements, differences between mean shifts were 0.32 V off, where 0.25 was allowed and predicting no change gives 0.44. That supports a large change's direction, and not its size. The other quantities are unchecked. No measured shift was compared for Ge.", "limits": "There is no silicon channel, gate metal or fixed charge, and the layer was put at the interface by hand. The potentials have no explicit long-range electrostatics. PET-MAD's energies favour large dipoles more than r²SCAN's do, so it probably exaggerates differences between layers. The slab's free faces can set its gap. The melt's height is fixed by an assumed volume for each oxide, which the added thickness mostly repeats.", "note": "This is one small glass. Its step scatters from glass to glass by 0.6 to 1.2 V, depending on the layer, so only the mean of many is a prediction. A state's shares are as the DFT code divides it among the atoms, and another division would give other shares.", "zero_of_the_shifts": "The blank only adds HfO₂ to HfO₂, which should shift nothing, yet its vacuum step lies 0.26 ± 0.05 V from that of the stack with no layer, for an unknown cause. So the zero of these shifts is unsure by about that much, and those from the blank were mostly more negative than the measured ones.", "threshold_shift_of_all_cells_V": {"mean": -0.325, "standard_error": 0.071, "cells": 128, "mean_from_the_stack_with_no_layer": -0.06}, "r2SCAN": {"vacuum_step_hafnia_less_silica_eV": -0.77, "slab_gap_eV": 3.835, "highest_filled_state_shares": {"O": 0.95, "Si": 0.0, "Hf": 0.05, "La": 0.0, "Ge": 0.0}, "lowest_empty_state_shares": {"O": 0.61, "Si": 0.11, "Hf": 0.01, "La": 0.07, "Ge": 0.2}, "threshold_shift_V": -0.519, "largest_force_left_eV_per_angstrom": 1.853, "dopants": {"Ge": {"effective_coordination_number": 4.11, "oxygen_bond_angstrom": 1.794, "share_of_its_oxygens_on_Si": 0.5, "share_of_its_oxygens_on_Hf": 0.31}, "La": {"effective_coordination_number": 5.32, "oxygen_bond_angstrom": 2.436, "share_of_its_oxygens_on_Si": 0.44, "share_of_its_oxygens_on_Hf": 0.39}}, "Si_O_Si_bridges": 40, "oxygens_on_one_Si": 15, "O_O_bonds": 0}, "structure_from_the_learned_potentials": {"cell_angstrom": [10.5, 10.5, 29.0], "elements": "O O O Si O Si Si Si Si O O O Si O O Si O O Si O Si O O Si O Si O Si O Si O O O O O Si O O Si O Si O O O O O O Si O O O O O O O Si O Si Si Si Si O Si O O O O O Si O O O O Hf O Hf Hf O O O O O O O O O Hf Hf O O O Hf O Hf O O O O Hf O Hf O O O Hf O Hf Hf O O O O Hf Hf Hf O Hf Hf O Hf O O O Hf Hf Hf O O O Hf O Hf O O O O O O O O Hf O O O O O La Ge Ge Ge O O O O La O O O O O Ge O La La O O", "tags": "1010011110010111110000110000100011111101010100100001000111101011010101002212212212222111212111222221221121112122122111121111221212211121211112221111111111111111111111", "positions_angstrom": [[2.881, 5.454, 10.041], [8.64, 5.703, 7.379], [2.417, 9.894, 8.928], [5.654, 4.928, 6.569], [6.681, 10.021, 8.679], [6.116, 1.013, 8.967], [4.325, 2.068, 16.087], [2.782, 4.407, 15.069], [1.666, 4.832, 9.112], [6.353, 4.644, 8.016], [8.553, 8.902, 7.261], [4.373, 2.651, 17.631], [1.719, 0.686, 8.36], [9.122, 10.396, 9.327], [8.35, 4.433, 12.647], [0.31, 7.333, 11.274], [4.931, 0.946, 10.119], [8.126, 0.12, 11.666], [2.967, 1.622, 5.791], [2.766, 3.223, 5.48], [8.082, 9.222, 8.758], [2.188, 3.916, 7.849], [8.131, 8.115, 9.907], [0.751, 2.494, 10.769], [8.873, 7.211, 5.232], [7.969, 4.474, 8.226], [9.904, 9.843, 5.22], [2.728, 4.519, 6.434], [7.06, 6.111, 11.201], [0.227, 0.651, 5.761], [0.451, 7.987, 6.601], [4.494, 1.259, 5.298], [9.679, 2.082, 10.869], [0.856, 8.082, 9.913], [8.358, 4.449, 9.778], [2.332, 8.358, 9.19], [1.401, 1.58, 9.617], [4.546, 6.555, 11.926], [8.563, 2.838, 5.838], [5.966, 1.984, 12.419], [8.208, 5.837, 5.808], [7.33, 1.796, 9.711], [2.876, 1.287, 7.385], [3.288, 0.814, 16.288], [8.455, 3.114, 7.452], [5.592, 3.574, 5.704], [9.1, 4.304, 15.818], [9.53, 8.482, 6.047], [0.432, 0.506, 7.376], [6.58, 5.996, 5.761], [1.726, 0.815, 5.099], [9.835, 8.388, 12.143], [4.114, 5.325, 6.695], [0.811, 6.047, 8.388], [7.326, 1.817, 5.423], [6.098, 6.921, 12.182], [3.74, 0.391, 12.546], [4.874, 1.096, 11.742], [3.151, 6.648, 11.123], [1.43, 6.865, 7.136], [8.605, 1.034, 10.371], [1.761, 5.754, 5.984], [8.423, 5.189, 11.236], [0.772, 3.988, 10.129], [8.563, 4.352, 5.152], [1.74, 6.862, 11.974], [5.712, 1.647, 7.536], [3.445, 7.997, 10.279], [5.797, 2.002, 5.965], [6.665, 8.476, 12.185], [2.737, 7.598, 7.766], [9.898, 2.016, 5.457], [8.253, 3.004, 22.088], [9.726, 10.003, 23.472], [0.599, 1.92, 16.231], [9.728, 3.003, 23.472], [1.889, 8.253, 22.369], [6.883, 8.213, 20.151], [0.522, 4.751, 23.84], [3.002, 6.503, 22.085], [1.885, 3.0, 18.44], [5.723, 6.505, 21.891], [8.581, 1.254, 23.901], [3.33, 4.753, 23.899], [8.251, 6.506, 22.089], [5.718, 1.552, 15.498], [5.559, 2.914, 19.694], [2.992, 8.234, 18.737], [0.522, 8.254, 23.843], [6.358, 5.03, 15.673], [5.722, 10.003, 21.892], [5.588, 9.947, 19.782], [4.131, 6.583, 18.329], [0.208, 6.543, 19.742], [0.476, 3.002, 21.884], [5.77, 1.253, 23.848], [3.004, 3.003, 22.084], [8.582, 8.255, 23.901], [4.476, 3.002, 23.475], [6.897, 6.405, 18.31], [7.14, 1.254, 22.376], [3.329, 1.254, 23.898], [4.814, 7.687, 15.705], [4.404, 9.688, 18.099], [7.141, 4.754, 22.375], [4.357, 8.264, 20.208], [5.516, 6.453, 19.789], [0.323, 10.046, 19.72], [0.473, 10.002, 21.886], [6.895, 4.708, 20.232], [0.474, 6.504, 21.886], [8.583, 4.756, 23.9], [8.095, 8.078, 18.362], [7.138, 8.254, 22.378], [1.891, 4.751, 22.369], [9.739, 10.311, 17.854], [2.831, 4.918, 18.513], [2.897, 1.198, 18.391], [7.806, 8.229, 16.344], [4.473, 10.003, 23.476], [1.607, 8.276, 20.276], [7.032, 10.002, 18.274], [1.591, 4.819, 20.217], [8.222, 4.692, 18.607], [1.89, 1.254, 22.369], [9.727, 6.504, 23.472], [8.308, 1.137, 16.26], [5.771, 4.752, 23.845], [4.395, 4.572, 19.787], [4.474, 6.502, 23.475], [5.726, 3.002, 21.891], [8.225, 1.332, 18.46], [6.968, 3.005, 18.265], [6.884, 1.238, 20.19], [3.329, 8.253, 23.897], [9.465, 3.032, 18.265], [0.522, 1.254, 23.84], [4.356, 1.215, 19.805], [2.872, 4.883, 16.565], [9.605, 1.207, 19.979], [0.329, 2.988, 19.781], [3.001, 10.003, 22.085], [8.25, 10.004, 22.088], [5.77, 8.253, 23.85], [9.603, 4.791, 20.051], [0.222, 10.028, 14.963], [5.828, 9.661, 16.145], [9.947, 0.463, 16.161], [10.382, 3.256, 15.272], [8.244, 8.882, 11.516], [1.232, 4.221, 14.608], [9.802, 6.088, 11.134], [3.51, 2.934, 14.934], [1.821, 9.941, 18.315], [7.446, 2.743, 14.12], [9.359, 6.393, 18.036], [1.504, 2.292, 12.144], [3.723, 5.429, 14.225], [6.345, 6.56, 13.738], [9.728, 2.228, 14.037], [5.13, 6.129, 15.05], [9.618, 8.343, 19.719], [8.309, 6.337, 15.202], [1.81, 1.007, 13.936], [1.633, 6.625, 18.338], [1.629, 1.215, 20.196]]}, "structure_after_r2SCAN": {"cell_angstrom": [10.5, 10.5, 29.0], "elements": "O O O Si O Si Si Si Si O O O Si O O Si O O Si O Si O O Si O Si O Si O Si O O O O O Si O O Si O Si O O O O O O Si O O O O O O O Si O Si Si Si Si O Si O O O O O Si O O O O Hf O Hf Hf O O O O O O O O O Hf Hf O O O Hf O Hf O O O O Hf O Hf O O O Hf O Hf Hf O O O O Hf Hf Hf O Hf Hf O Hf O O O Hf Hf Hf O O O Hf O Hf O O O O O O O O Hf O O O O O La Ge Ge Ge O O O O La O O O O O Ge O La La O O", "tags": "1010011110010111110000110000100011111101010100100001000111101011010101002212212212222111212111222221221121112122122111121111221212211121211112221111111111111111111111", "positions_angstrom": [[2.886, 5.456, 10.046], [8.64, 5.703, 7.379], [2.463, 9.926, 8.951], [5.654, 4.928, 6.569], [6.681, 10.021, 8.679], [6.13, 1.013, 8.941], [4.338, 0.808, 15.52], [2.931, 3.296, 14.68], [1.66, 4.816, 9.136], [6.353, 4.644, 8.016], [8.553, 8.902, 7.261], [4.616, 1.371, 17.048], [1.719, 0.686, 8.36], [9.13, 10.342, 9.381], [8.672, 4.445, 12.628], [0.34, 7.394, 11.189], [4.866, 0.975, 9.967], [8.01, 0.053, 11.672], [2.967, 1.622, 5.791], [2.766, 3.223, 5.48], [8.082, 9.222, 8.758], [2.188, 3.916, 7.849], [7.947, 8.113, 9.927], [0.758, 2.432, 10.815], [8.873, 7.211, 5.232], [7.969, 4.474, 8.226], [9.904, 9.843, 5.22], [2.728, 4.519, 6.434], [7.046, 5.959, 11.362], [0.227, 0.651, 5.761], [0.451, 7.987, 6.601], [4.494, 1.259, 5.298], [9.666, 2.041, 10.87], [0.908, 8.113, 9.836], [8.374, 4.456, 9.769], [2.396, 8.378, 9.169], [1.34, 1.61, 9.56], [4.534, 6.58, 12.002], [8.563, 2.838, 5.838], [5.767, 1.711, 12.419], [8.208, 5.837, 5.808], [7.332, 1.774, 9.729], [2.876, 1.287, 7.385], [3.322, -0.422, 15.754], [8.455, 3.114, 7.452], [5.592, 3.574, 5.704], [9.113, 3.104, 15.854], [9.53, 8.482, 6.047], [0.432, 0.506, 7.376], [6.58, 5.996, 5.761], [1.726, 0.815, 5.099], [9.907, 8.542, 11.944], [4.114, 5.325, 6.695], [0.811, 6.047, 8.388], [7.326, 1.817, 5.423], [6.102, 6.714, 12.41], [3.712, -0.166, 12.122], [4.767, 0.862, 11.582], [3.18, 6.649, 11.12], [1.43, 6.865, 7.136], [8.584, 0.988, 10.405], [1.761, 5.754, 5.984], [8.504, 5.188, 11.22], [0.828, 3.968, 10.229], [8.563, 4.352, 5.152], [1.752, 6.944, 11.933], [5.712, 1.647, 7.536], [3.506, 7.973, 10.244], [5.797, 2.002, 5.965], [6.893, 8.206, 12.602], [2.737, 7.598, 7.766], [9.898, 2.016, 5.457], [8.808, 1.597, 21.576], [10.281, 8.596, 22.961], [0.701, 0.594, 15.71], [10.283, 1.596, 22.961], [2.444, 6.846, 21.858], [7.417, 6.805, 19.661], [1.077, 3.344, 23.328], [3.557, 5.096, 21.573], [2.231, 1.608, 17.852], [6.278, 5.098, 21.379], [9.136, -0.153, 23.389], [3.885, 3.346, 23.387], [8.806, 5.099, 21.577], [5.727, 0.192, 14.954], [6.07, 1.549, 19.27], [3.534, 6.778, 17.969], [1.076, 6.846, 23.332], [6.329, 3.895, 15.058], [6.277, 8.596, 21.38], [6.0, 8.607, 19.286], [4.639, 5.04, 17.991], [0.783, 5.159, 19.204], [1.03, 1.595, 21.373], [6.325, -0.155, 23.336], [3.559, 1.596, 21.573], [9.136, 6.848, 23.39], [5.031, 1.595, 22.963], [7.398, 5.062, 17.718], [7.694, -0.153, 21.865], [3.884, -0.153, 23.386], [4.509, 6.458, 15.938], [4.768, 8.556, 17.569], [7.696, 3.347, 21.863], [4.894, 6.914, 19.511], [6.081, 5.054, 19.29], [0.834, 8.616, 19.228], [1.028, 8.595, 21.374], [7.43, 3.348, 19.705], [1.028, 5.096, 21.374], [9.137, 3.348, 23.388], [8.612, 6.767, 17.917], [7.692, 6.847, 21.866], [2.446, 3.344, 21.858], [10.046, 8.846, 17.363], [3.391, 3.391, 18.042], [3.328, -0.25, 17.906], [8.193, 7.044, 15.898], [5.028, 8.595, 22.964], [2.194, 6.831, 19.691], [7.402, 8.631, 17.816], [2.143, 3.398, 19.72], [8.745, 3.34, 18.016], [2.445, -0.154, 21.857], [10.282, 5.096, 22.961], [8.493, -0.231, 15.822], [6.326, 3.345, 23.333], [4.88, 3.116, 19.39], [5.029, 5.094, 22.963], [6.28, 1.595, 21.379], [8.633, -0.057, 18.05], [7.378, 1.614, 17.749], [7.404, -0.141, 19.732], [3.884, 6.846, 23.385], [9.885, 1.595, 17.796], [1.076, -0.153, 23.329], [4.86, -0.106, 19.3], [3.774, 3.784, 16.039], [10.123, -0.217, 19.479], [0.792, 1.596, 19.279], [3.556, 8.596, 21.574], [8.805, 8.597, 21.577], [6.324, 6.846, 23.338], [10.159, 3.402, 19.464], [0.381, 8.801, 14.417], [6.194, 8.311, 15.644], [10.126, -0.921, 15.713], [10.441, 2.13, 15.165], [8.207, 8.804, 11.543], [1.286, 3.28, 14.854], [9.788, 6.192, 11.032], [3.471, 1.726, 14.414], [2.222, 8.516, 17.761], [7.36, 1.714, 14.183], [9.864, 5.112, 17.601], [1.506, 1.895, 12.132], [3.675, 4.405, 13.726], [6.091, 6.217, 13.971], [9.66, 1.519, 13.74], [4.88, 4.993, 15.026], [10.136, 6.965, 19.292], [8.378, 5.131, 14.717], [1.755, 0.025, 13.52], [2.155, 5.117, 17.752], [2.16, -0.189, 19.68]]}, "run_times": ["melt and quench of 2 cells with the learned potential PET-MAD, 64 runs (166 atoms): 2,904 to 7,029 s each on 4 vCPUs (AMD EPYC, Intel Xeon).", "r²SCAN relaxation, 128 runs (166 atoms): 100 to 1,535 s each on 16 vCPUs (AMD EPYC, Intel Xeon).", "HSE06 single point, 4 runs (166 atoms): 404 to 807 s each on 16 vCPUs (AMD EPYC, Intel Xeon)."]}